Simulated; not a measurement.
{"material": "amorphous SiO₂/largely crystalline HfO₂ with an oxide layer of 75% Sc and 25% Sm", "family": "dipole layers between amorphous silica and largely crystalline hafnia", "design": {"dopant": "Sm", "codopant": "Sc", "share": 75}, "added_cations_1e14_per_cm2": {"Sc": 5.44, "Sm": 1.81}, "method": "Learned potentials made this structure. NEP89 quenched the two films, and PET-MAD relaxed them, and then, with every mass set to 25 u, melted the middle of the stack at 5000 K, held it at 3200 K for 4.5 ps, cooled it to 1400 K in 9 ps and then to 100 K, and relaxed it. r²SCAN in our DFT code at 500 eV (PAW, Γ point, dipole correction) then relaxed it for up to 12 steps, towards 0.12 eV/Å. Atoms tagged 0 stayed where the potentials put them, and those tagged 2 moved as one body. The undoped stacks' and crystalline oxides' values were calculated beforehand in our DFT code, with the same PAW files. A threshold shift is the vacuum step of a blank, which is the same stack with a layer of HfO₂, less this stack's. The learned potential is poor for open 4f shells, so it melted Y in place of Sm, and only the DFT relaxation tells the two apart. There Sm is trivalent, with its 4f electrons held in the core, so their levels are left out of the gap.", "check_against_measurements": "This method missed its check: for six elements, differences between mean shifts were 0.32 V off, where 0.25 was allowed and predicting no change gives 0.44. That supports a large change's direction, and not its size. The other quantities are unchecked. Measured with Sc alone, in other stacks: −0.05 V for a whole film of its oxide, with fixed charge taken out (Adachi et al., ECS Transactions 11(4), 157, 2007). No measured shift was compared for Sm.", "limits": "There is no silicon channel, gate metal or fixed charge, and the layer was put at the interface by hand. The potentials have no explicit long-range electrostatics. PET-MAD's energies favour large dipoles more than r²SCAN's do, so it probably exaggerates differences between layers. The slab's free faces can set its gap. The melt's height is fixed by an assumed volume for each oxide, which the added thickness mostly repeats.", "note": "This is one small glass. Its step scatters from glass to glass by 0.6 to 1.2 V, depending on the layer, so only the mean of many is a prediction. A state's shares are as our DFT code divides it among the atoms, and another division would give other shares.", "caution": "Some of these results are doubtful; see the notes after them.", "zero_of_the_shifts": "The blank only adds HfO₂ to HfO₂, which should shift nothing, yet its vacuum step lies 0.26 ± 0.05 V from that of the stack with no layer, for an unknown cause. So the zero of these shifts is unsure by about that much, and those from the blank were mostly more negative than the measured ones. This layer's mean shift is negative from the blank and positive from the stack with no layer, so the calculation doesn't show which way it moves a threshold.", "threshold_shift_of_all_cells_V": {"mean": -0.193, "standard_error": 0.064, "cells": 128, "mean_from_the_stack_with_no_layer": 0.072}, "r2SCAN": {"vacuum_step_hafnia_less_silica_eV": -0.323, "slab_gap_eV": 4.285, "highest_filled_state_shares": {"O": 0.95, "Si": 0.01, "Hf": 0.0, "Sc": 0.02, "Sm": 0.01}, "lowest_empty_state_shares": {"O": 0.63, "Si": 0.13, "Hf": 0.08, "Sc": 0.15, "Sm": 0.01}, "threshold_shift_V": -1.029, "largest_force_left_eV_per_angstrom": 0.084, "dopants": {"Sc": {"effective_coordination_number": 4.37, "oxygen_bond_angstrom": 2.039, "share_of_its_oxygens_on_Si": 0.19, "share_of_its_oxygens_on_Hf": 0.71}, "Sm": {"effective_coordination_number": 5.89, "oxygen_bond_angstrom": 2.317, "share_of_its_oxygens_on_Si": 0.27, "share_of_its_oxygens_on_Hf": 0.82}}, "Si_O_Si_bridges": 45, "oxygens_on_one_Si": 6, "O_O_bonds": 0}, "structure_from_the_learned_potentials": {"cell_angstrom": [10.5, 10.5, 29.0], "elements": "O O O O Si O O Si O Si O Si O O O O O Si Si O O Si Si Si O Si O O O Si O O O Si Si O O O Si O Si O O Si O Si O O Si O O O O O Si O O O O O O Si O Si Si O O O Si O O Si O O Hf O O O O O Hf O Hf Hf O O O Hf Hf O Hf Hf O O Hf Hf O O O O O O O O O Hf O O Hf Hf O O O O O O O Hf O O O Hf Hf Hf O Hf Hf O O O Hf O O O Hf O O O Hf O Hf O Hf O Sc Sc O O Sm O O Sc O O O Sc Sm O Sc O O O O Sc", "tags": "11101010110011101010101001111111010100000111000000000001100111001111000111221212221211212222211111112212122121221211212111211122221221122111212211111111111111111111", "positions_angstrom": [[2.811, 5.831, 11.537], [7.737, 8.076, 9.857], [6.894, 2.986, 12.302], [5.884, 2.443, 5.575], [0.288, 0.1, 10.751], [0.564, 1.267, 5.49], [5.914, 3.288, 10.017], [8.22, 1.629, 8.375], [9.074, 5.989, 9.076], [4.334, 6.374, 11.673], [4.979, 0.571, 7.341], [3.121, 4.092, 7.758], [9.52, 7.024, 11.447], [1.028, 9.507, 9.858], [0.0, 0.757, 15.008], [8.508, 2.124, 5.336], [0.732, 0.296, 12.297], [9.2, 8.319, 5.953], [1.779, 8.399, 9.038], [8.0, 7.351, 5.347], [5.426, 0.746, 10.008], [5.835, 0.018, 8.594], [8.614, 8.42, 11.194], [1.862, 1.843, 8.853], [3.276, 1.653, 5.707], [4.576, 7.873, 9.044], [8.274, 2.124, 9.932], [2.981, 4.905, 9.174], [0.486, 4.872, 10.627], [1.91, 5.572, 10.218], [8.353, 4.542, 11.004], [1.396, 6.957, 9.621], [7.012, 6.582, 7.624], [9.512, 5.61, 10.57], [3.934, 6.487, 6.245], [3.302, 8.748, 9.466], [9.583, 1.3, 7.572], [5.411, 6.386, 5.551], [4.66, 1.943, 6.525], [0.157, 7.94, 5.303], [6.974, 6.236, 6.022], [0.325, 3.37, 19.94], [3.231, 2.055, 9.72], [7.415, 3.254, 10.738], [1.915, 0.639, 7.761], [9.534, 1.0, 5.969], [1.792, 3.168, 7.89], [2.84, 7.321, 5.386], [8.152, 7.243, 8.584], [7.395, 0.229, 8.187], [2.162, 9.77, 5.5], [4.149, 7.168, 7.687], [7.429, 4.682, 5.704], [3.195, 5.057, 6.47], [1.643, 8.293, 5.883], [7.546, 8.608, 12.343], [4.968, 6.87, 10.253], [9.048, 9.944, 5.702], [7.467, 2.858, 7.617], [9.334, 9.84, 10.833], [5.224, 5.142, 12.246], [4.706, 2.186, 10.365], [4.41, 3.12, 7.614], [1.981, 0.748, 6.116], [5.377, 3.606, 12.721], [0.668, 1.492, 9.924], [5.71, 8.937, 8.7], [7.251, 5.733, 16.827], [7.337, 3.072, 6.009], [9.196, 7.953, 7.556], [1.437, 8.235, 7.48], [10.134, 0.159, 13.539], [4.141, 0.662, 19.769], [0.24, 8.434, 19.975], [2.228, 0.492, 23.269], [0.475, 6.89, 23.693], [7.481, 0.532, 19.47], [2.231, 9.738, 21.684], [2.151, 8.906, 18.281], [5.728, 9.746, 21.681], [9.227, 0.493, 23.267], [5.728, 7.218, 21.882], [9.248, 9.953, 19.554], [5.728, 0.495, 23.265], [5.968, 3.41, 17.961], [0.452, 0.612, 19.828], [5.728, 1.968, 21.875], [0.432, 2.293, 18.234], [7.479, 8.332, 22.165], [7.478, 4.45, 23.638], [5.727, 5.745, 23.27], [0.479, 3.078, 22.167], [3.979, 4.449, 23.641], [2.222, 6.359, 17.859], [7.451, 7.178, 18.328], [5.689, 9.77, 16.025], [9.631, 0.721, 17.738], [5.981, 8.652, 17.858], [3.802, 3.52, 16.704], [8.781, 0.894, 13.057], [0.478, 4.448, 23.638], [9.228, 7.214, 21.872], [9.634, 5.998, 18.221], [7.481, 6.892, 23.692], [7.419, 8.539, 20.047], [7.479, 3.082, 22.164], [2.228, 7.211, 21.879], [5.581, 0.199, 14.181], [3.977, 8.33, 22.169], [9.135, 4.525, 19.63], [7.478, 9.7, 23.64], [0.476, 9.697, 23.635], [7.488, 3.342, 20.084], [2.228, 1.961, 21.877], [5.41, 0.772, 17.521], [4.101, 8.557, 19.904], [3.976, 6.891, 23.697], [5.845, 4.602, 19.657], [9.229, 1.964, 21.877], [9.068, 3.327, 18.012], [4.188, 3.392, 19.913], [0.526, 7.555, 18.132], [3.977, 3.081, 22.166], [5.736, 4.392, 16.186], [0.348, 8.212, 16.273], [2.284, 10.306, 19.647], [2.227, 5.741, 23.27], [5.727, 4.496, 21.683], [3.977, 1.641, 23.693], [3.979, 9.699, 23.642], [4.124, 2.221, 18.274], [7.477, 1.642, 23.69], [9.225, 9.741, 21.682], [7.576, 3.244, 15.779], [5.787, 9.917, 19.566], [9.229, 4.491, 21.681], [0.478, 1.639, 23.696], [5.249, 6.253, 18.709], [3.856, 7.622, 18.054], [7.551, 5.859, 19.802], [9.228, 5.744, 23.264], [5.387, 3.497, 14.309], [0.479, 8.327, 22.164], [2.23, 4.49, 21.686], [3.932, 7.316, 14.832], [5.867, 9.008, 13.081], [4.351, 7.605, 12.728], [4.401, 2.554, 11.934], [7.273, 1.68, 14.224], [8.983, 8.615, 17.958], [2.132, 6.389, 14.787], [2.365, 4.953, 16.352], [7.605, 0.133, 15.977], [5.941, 8.168, 14.815], [0.834, 3.775, 16.867], [9.608, 9.877, 16.114], [7.571, 1.774, 17.651], [9.73, 5.754, 14.941], [0.293, 7.253, 14.508], [3.873, 8.714, 16.285], [4.437, 5.947, 16.091], [9.928, 9.064, 13.931], [2.278, 1.432, 18.17], [9.093, 4.701, 16.383]]}, "structure_after_r2SCAN": {"cell_angstrom": [10.5, 10.5, 29.0], "elements": "O O O O Si O O Si O Si O Si O O O O O Si Si O O Si Si Si O Si O O O Si O O O Si Si O O O Si O Si O O Si O Si O O Si O O O O O Si O O O O O O Si O Si Si O O O Si O O Si O O Hf O O O O O Hf O Hf Hf O O O Hf Hf O Hf Hf O O Hf Hf O O O O O O O O O Hf O O Hf Hf O O O O O O O Hf O O O Hf Hf Hf O Hf Hf O O O Hf O O O Hf O O O Hf O Hf O Hf O Sc Sc O O Sm O O Sc O O O Sc Sm O Sc O O O O Sc", "tags": "11101010110011101010101001111111010100000111000000000001100111001111000111221212221211212222211111112212122121221211212111211122221221122111212211111111111111111111", "positions_angstrom": [[2.82, 5.778, 11.543], [7.761, 8.096, 9.85], [6.953, 2.912, 12.296], [5.884, 2.443, 5.575], [0.34, 0.065, 10.781], [0.564, 1.267, 5.49], [5.911, 3.277, 10.026], [8.22, 1.629, 8.375], [9.069, 5.974, 9.052], [4.352, 6.299, 11.701], [4.979, 0.571, 7.341], [3.121, 4.092, 7.758], [9.508, 7.007, 11.419], [1.009, 9.502, 9.802], [0.279, 0.5, 15.092], [8.508, 2.124, 5.336], [0.894, 0.14, 12.302], [9.2, 8.319, 5.953], [1.78, 8.379, 9.038], [8.0, 7.351, 5.347], [5.42, 0.738, 10.003], [5.835, 0.018, 8.594], [8.636, 8.422, 11.2], [1.862, 1.843, 8.853], [3.276, 1.653, 5.707], [4.578, 7.854, 9.063], [8.282, 2.116, 9.929], [2.979, 4.905, 9.166], [0.477, 4.858, 10.609], [1.908, 5.554, 10.224], [8.336, 4.542, 10.981], [1.4, 6.941, 9.629], [7.012, 6.582, 7.624], [9.506, 5.603, 10.55], [3.934, 6.487, 6.245], [3.298, 8.723, 9.482], [9.583, 1.3, 7.572], [5.411, 6.386, 5.551], [4.66, 1.943, 6.525], [0.157, 7.94, 5.303], [6.974, 6.236, 6.022], [0.53, 3.088, 20.069], [3.237, 2.069, 9.729], [7.416, 3.242, 10.734], [1.915, 0.639, 7.761], [9.534, 1.0, 5.969], [1.792, 3.168, 7.89], [2.84, 7.321, 5.386], [8.152, 7.243, 8.584], [7.395, 0.229, 8.187], [2.162, 9.77, 5.5], [4.149, 7.168, 7.687], [7.429, 4.682, 5.704], [3.195, 5.057, 6.47], [1.643, 8.293, 5.883], [7.578, 8.627, 12.35], [4.961, 6.846, 10.278], [9.048, 9.944, 5.702], [7.467, 2.858, 7.617], [9.369, 9.84, 10.86], [5.248, 5.053, 12.249], [4.71, 2.168, 10.391], [4.41, 3.12, 7.614], [1.981, 0.748, 6.116], [5.45, 3.532, 12.77], [0.697, 1.475, 9.957], [5.699, 8.935, 8.714], [7.43, 5.531, 16.948], [7.337, 3.072, 6.009], [9.196, 7.953, 7.556], [1.437, 8.235, 7.48], [10.369, -0.052, 13.618], [4.384, 0.389, 19.884], [0.423, 8.118, 20.104], [2.442, 0.187, 23.407], [0.689, 6.586, 23.831], [7.693, 0.207, 19.624], [2.445, 9.434, 21.823], [2.354, 8.643, 18.43], [5.942, 9.441, 21.819], [9.441, 0.188, 23.405], [5.942, 6.914, 22.02], [9.484, 9.672, 19.708], [5.942, 0.191, 23.404], [6.153, 3.204, 18.086], [0.67, 0.32, 19.979], [5.942, 1.664, 22.014], [0.661, 2.046, 18.355], [7.693, 8.028, 22.303], [7.692, 4.145, 23.776], [5.941, 5.44, 23.408], [0.693, 2.773, 22.305], [4.193, 4.145, 23.78], [2.404, 6.105, 17.963], [7.68, 6.933, 18.483], [5.881, 9.522, 16.153], [9.88, 0.463, 17.856], [6.189, 8.385, 17.978], [4.011, 3.284, 16.817], [9.026, 0.726, 13.174], [0.692, 4.143, 23.776], [9.442, 6.909, 22.01], [9.83, 5.75, 18.344], [7.695, 6.588, 23.83], [7.622, 8.223, 20.19], [7.693, 2.778, 22.302], [2.442, 6.906, 22.017], [5.677, -0.015, 14.332], [4.191, 8.026, 22.307], [9.342, 4.248, 19.764], [7.692, 9.396, 23.778], [0.69, 9.393, 23.774], [7.71, 3.047, 20.193], [2.442, 1.656, 22.016], [5.58, 0.539, 17.583], [4.31, 8.274, 20.039], [4.19, 6.586, 23.835], [6.047, 4.336, 19.805], [9.443, 1.659, 22.016], [9.31, 3.114, 18.104], [4.403, 3.103, 20.054], [0.729, 7.303, 18.242], [4.191, 2.777, 22.305], [5.908, 4.197, 16.323], [0.535, 7.987, 16.382], [2.518, 10.043, 19.796], [2.441, 5.437, 23.409], [5.941, 4.192, 21.821], [4.191, 1.336, 23.831], [4.193, 9.395, 23.78], [4.324, 1.974, 18.396], [7.691, 1.338, 23.829], [9.439, 9.437, 21.82], [7.718, 3.074, 15.873], [5.992, 9.61, 19.73], [9.443, 4.186, 21.819], [0.692, 1.335, 23.834], [5.423, 5.972, 18.859], [4.056, 7.342, 18.17], [7.756, 5.566, 19.92], [9.442, 5.439, 23.402], [5.507, 3.444, 14.354], [0.693, 8.023, 22.302], [2.444, 4.185, 21.824], [4.094, 7.103, 14.952], [5.908, 8.853, 13.185], [4.388, 7.48, 12.805], [4.455, 2.488, 11.978], [7.404, 1.502, 14.279], [9.188, 8.37, 18.086], [2.313, 6.161, 14.902], [2.562, 4.697, 16.447], [7.811, -0.142, 16.06], [6.087, 7.943, 14.869], [1.088, 3.5, 16.993], [9.824, 9.669, 16.226], [7.767, 1.526, 17.81], [9.919, 5.537, 15.06], [0.495, 7.031, 14.63], [4.068, 8.472, 16.417], [4.611, 5.759, 16.243], [10.178, 8.84, 13.945], [2.492, 1.164, 18.321], [9.239, 4.509, 16.508]]}, "notes_on_the_results": {"known_limit": "Where our DFT code holds a lanthanide's 4f shell in the core, it uses pslibrary's PAW files with an added f projector. That projector was set by agreement with VASP, so a repeat in VASP isn't wholly independent. "}, "run_times": ["melt and quench of 2 cells with the learned potential PET-MAD, 64 runs (164 atoms): 2,531 to 5,647 s each on 4 vCPUs (AMD EPYC, Intel Xeon).", "r²SCAN relaxation in our DFT code, 128 runs (164 atoms): 131 to 772 s each on 16 vCPUs (AMD EPYC, Intel Xeon).", "HSE06 single point in our DFT code, 4 runs (164 atoms): 539 to 1,003 s each on 16 vCPUs (AMD EPYC, Intel Xeon)."]}